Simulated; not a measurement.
{"material": "amorphous SiO₂/largely crystalline HfO₂ with an oxide layer of 75% P and 25% Zr", "family": "dipole layers between amorphous silica and largely crystalline hafnia", "design": {"dopant": "Zr", "codopant": "P", "share": 75}, "added_cations_1e14_per_cm2": {"P": 5.44, "Zr": 1.81}, "method": "Learned potentials made this structure. NEP89 quenched the two films, and PET-MAD relaxed them, and then, with every mass set to 25 u, melted the middle of the stack at 5000 K, held it at 3200 K for 4.5 ps, cooled it to 1400 K in 9 ps and then to 100 K, and relaxed it. r²SCAN at 500 eV (PAW, Γ point, dipole correction) then relaxed it for up to 12 steps, towards 0.12 eV/Å. Atoms tagged 0 stayed where the potentials put them, and those tagged 2 moved as one body. The undoped stacks' and crystalline oxides' values were calculated beforehand in the DFT code, with the same PAW files. A threshold shift is the vacuum step of a blank, which is the same stack with a layer of HfO₂, less this stack's. In trials with P alone, no chain of bonds joined the silica to the hafnia in 3 of 16 cells. The shift of such a cell is that of two separate faces with the oxide between them, and not of a bonded gate stack.", "check_against_measurements": "This method missed its check: for six elements, differences between mean shifts were 0.32 V off, where 0.25 was allowed and predicting no change gives 0.44. That supports a large change's direction, and not its size. The other quantities are unchecked. No measured shift was compared for P. No measured shift was compared for Zr.", "limits": "There is no silicon channel, gate metal or fixed charge, and the layer was put at the interface by hand. The potentials have no explicit long-range electrostatics. PET-MAD's energies favour large dipoles more than r²SCAN's do, so it probably exaggerates differences between layers. The slab's free faces can set its gap. The melt's height is fixed by an assumed volume for each oxide, which the added thickness mostly repeats.", "note": "This is one small glass. Its step scatters from glass to glass by 0.6 to 1.2 V, depending on the layer, so only the mean of many is a prediction. A state's shares are as the DFT code divides it among the atoms, and another division would give other shares.", "zero_of_the_shifts": "The blank only adds HfO₂ to HfO₂, which should shift nothing, yet its vacuum step lies 0.26 ± 0.05 V from that of the stack with no layer, for an unknown cause. So the zero of these shifts is unsure by about that much, and those from the blank were mostly more negative than the measured ones.", "threshold_shift_of_all_cells_V": {"mean": -0.471, "standard_error": 0.108, "cells": 128, "mean_from_the_stack_with_no_layer": -0.206}, "r2SCAN": {"vacuum_step_hafnia_less_silica_eV": -0.828, "slab_gap_eV": 3.904, "highest_filled_state_shares": {"O": 0.94, "Si": 0.0, "Hf": 0.01, "P": 0.05, "Zr": 0.01}, "lowest_empty_state_shares": {"O": 0.33, "Si": 0.0, "Hf": 0.05, "P": 0.02, "Zr": 0.6}, "threshold_shift_V": -0.789, "largest_force_left_eV_per_angstrom": 0.058, "dopants": {"P": {"effective_coordination_number": 3.77, "oxygen_bond_angstrom": 1.536, "share_of_its_oxygens_on_Si": 0.14, "share_of_its_oxygens_on_Hf": 0.29}, "Zr": {"effective_coordination_number": 5.08, "oxygen_bond_angstrom": 2.071, "share_of_its_oxygens_on_Si": 0.1, "share_of_its_oxygens_on_Hf": 0.3}}, "Si_O_Si_bridges": 46, "oxygens_on_one_Si": 4, "O_O_bonds": 0}, "structure_from_the_learned_potentials": {"cell_angstrom": [10.5, 10.5, 30.0], "elements": "O O O O Si O Si O O O O O Si O O Si Si Si O Si Si O O O Si O Si O O Si O O O Si O O O O O Si Si O O Si O O O O O Si Si O O O O O O Si Si O Si O O O Si Si O O Si O O Si O O Hf Hf O O O O O O O O O Hf Hf O Hf O Hf Hf Hf Hf O O Hf O Hf O O O O O O O O Hf Hf O Hf Hf Hf O O O Hf O O O O O O Hf O Hf O O O O O O Hf Hf O O O Hf O O O O Hf Hf O P Zr O O P O O O P O O O P O O O P O O O O P O O O Zr", "tags": "101100001101111010111001000011101101111100010001011101000000111001010010112112121122211212111222212212111212222211222221211211111212212111122212111111111111111111111111111", "positions_angstrom": [[2.504, 6.011, 10.172], [8.443, 6.073, 7.731], [9.35, 6.39, 15.234], [6.299, 8.935, 12.0], [9.724, 2.888, 8.212], [2.887, 0.908, 7.917], [4.263, 3.494, 6.885], [10.034, 6.24, 5.721], [1.078, 9.309, 9.796], [2.533, 9.791, 11.814], [4.219, 4.968, 6.218], [10.189, 6.55, 10.047], [3.399, 1.834, 9.18], [6.186, 3.609, 11.453], [3.078, 4.254, 14.578], [7.697, 0.242, 5.742], [1.54, 0.031, 10.783], [8.454, 5.959, 6.098], [8.224, 0.429, 11.43], [5.204, 2.323, 11.575], [6.337, 5.132, 10.86], [3.634, 6.554, 8.08], [2.22, 6.694, 5.915], [0.195, 0.541, 11.46], [1.938, 1.7, 6.83], [7.77, 4.581, 5.508], [6.352, 8.117, 6.002], [4.83, 7.526, 5.858], [7.808, 5.325, 10.173], [6.744, 10.318, 11.27], [9.569, 2.77, 11.916], [3.028, 2.708, 6.129], [8.915, 8.836, 8.973], [9.084, 5.64, 9.194], [8.655, 2.882, 7.025], [9.325, 1.879, 9.458], [6.048, 6.299, 11.972], [3.109, 6.998, 15.501], [2.197, 1.418, 10.215], [9.421, 1.419, 11.031], [7.491, 9.409, 8.385], [9.236, 10.458, 5.299], [0.541, 7.594, 7.816], [2.408, 8.398, 12.668], [6.641, 9.567, 5.27], [3.904, 3.24, 8.477], [10.012, 4.357, 8.847], [6.63, 9.974, 9.668], [6.643, 8.289, 7.585], [3.96, 6.399, 9.612], [0.191, 3.727, 12.524], [4.57, 7.73, 10.319], [7.672, 0.173, 7.376], [1.352, 7.34, 12.0], [0.144, 10.117, 7.583], [0.609, 8.67, 5.415], [5.844, 3.1, 6.714], [0.024, 8.908, 8.664], [0.727, 7.261, 6.216], [7.322, 1.73, 5.19], [1.074, 6.19, 10.893], [5.9, 0.974, 12.102], [5.124, 5.275, 9.788], [1.306, 0.767, 5.658], [0.179, 10.134, 5.953], [5.237, 7.723, 11.821], [0.671, 2.4, 7.631], [0.853, 4.688, 11.438], [3.73, 6.478, 6.482], [7.495, 7.1, 5.456], [4.665, 1.735, 10.174], [7.357, 3.101, 6.096], [7.97, 0.063, 19.1], [2.442, 2.154, 20.447], [7.483, 7.09, 24.382], [1.155, 3.662, 20.688], [9.158, 8.173, 17.162], [8.631, 1.841, 24.81], [3.094, 10.365, 16.1], [8.957, 3.592, 22.997], [10.374, 8.868, 21.161], [10.412, 7.111, 19.28], [3.381, 5.337, 24.807], [0.984, 3.588, 22.804], [0.944, 8.84, 24.762], [1.243, 0.091, 20.596], [9.132, 1.822, 19.318], [8.632, 8.839, 24.81], [6.502, 3.55, 20.666], [6.232, 3.593, 22.797], [3.997, 8.98, 19.414], [4.033, 1.703, 19.281], [1.125, 7.089, 20.772], [7.484, 3.591, 24.383], [3.387, 8.844, 24.806], [6.191, 8.842, 24.751], [4.823, 8.843, 23.277], [7.876, 3.566, 19.125], [10.075, 8.841, 23.288], [3.386, 1.841, 24.806], [10.371, 3.613, 19.244], [3.703, 3.591, 22.989], [0.794, 6.956, 16.631], [5.071, 5.273, 21.102], [2.725, 0.094, 19.117], [3.707, 7.091, 22.997], [7.679, 1.831, 20.905], [4.822, 1.843, 23.276], [7.486, 0.089, 24.383], [0.942, 1.842, 24.765], [10.074, 1.842, 23.289], [2.236, 3.589, 24.387], [6.627, 0.087, 20.681], [4.29, 5.807, 17.169], [8.956, 7.094, 22.992], [6.186, 5.342, 24.754], [2.236, 7.091, 24.387], [6.233, 7.089, 22.795], [0.985, 7.094, 22.803], [7.579, 5.289, 20.992], [3.706, 0.093, 22.99], [2.401, 8.639, 20.602], [5.262, 0.066, 19.118], [2.241, 0.09, 24.388], [9.306, 5.602, 17.495], [6.48, 7.061, 20.702], [3.232, 1.771, 14.638], [10.428, 1.804, 21.09], [5.116, 1.79, 21.074], [0.939, 5.345, 24.755], [4.918, 7.105, 19.333], [8.629, 5.343, 24.806], [4.82, 5.34, 23.279], [3.987, 5.277, 19.246], [6.19, 1.844, 24.75], [5.12, 8.907, 21.144], [10.332, 5.345, 21.192], [9.012, 5.288, 19.488], [7.654, 8.821, 20.926], [8.959, 0.091, 22.997], [0.985, 0.09, 22.807], [6.234, 0.09, 22.797], [9.054, 8.793, 19.376], [10.07, 5.344, 23.282], [10.436, 10.48, 19.197], [2.946, 1.355, 16.176], [2.162, 5.197, 16.326], [9.639, 1.684, 17.286], [10.169, 1.54, 14.766], [4.251, 7.252, 16.572], [3.954, 2.852, 12.579], [1.749, 8.782, 14.085], [3.901, 2.012, 17.129], [10.49, 1.176, 16.146], [9.966, 4.776, 13.511], [8.348, 3.983, 15.323], [1.522, 1.858, 16.508], [2.933, 3.021, 13.732], [3.311, 8.147, 17.559], [3.939, 7.831, 12.8], [5.0, 3.556, 19.158], [9.69, 6.843, 16.73], [0.406, 4.441, 15.704], [7.845, 7.042, 19.226], [2.366, 5.433, 20.512], [0.382, 10.172, 16.338], [9.532, 4.76, 15.026], [1.514, 2.897, 13.145], [2.384, 4.522, 18.1], [5.481, 7.918, 16.175], [1.769, 8.786, 16.003]]}, "structure_after_r2SCAN": {"cell_angstrom": [10.5, 10.5, 30.0], "elements": "O O O O Si O Si O O O O O Si O O Si Si Si O Si Si O O O Si O Si O O Si O O O Si O O O O O Si Si O O Si O O O O O Si Si O O O O O O Si Si O Si O O O Si Si O O Si O O Si O O Hf Hf O O O O O O O O O Hf Hf O Hf O Hf Hf Hf Hf O O Hf O Hf O O O O O O O O Hf Hf O Hf Hf Hf O O O Hf O O O O O O Hf O Hf O O O O O O Hf Hf O O O Hf O O O O Hf Hf O P Zr O O P O O O P O O O P O O O P O O O O P O O O Zr", "tags": "101100001101111010111001000011101101111100010001011101000000111001010010112112121122211212111222212212111212222211222221211211111212212111122212111111111111111111111111111", "positions_angstrom": [[2.473, 5.936, 10.137], [8.443, 6.073, 7.731], [9.435, 6.197, 15.381], [6.319, 8.876, 11.969], [9.724, 2.888, 8.212], [2.887, 0.908, 7.917], [4.263, 3.494, 6.885], [10.034, 6.24, 5.721], [1.098, 9.279, 9.788], [2.508, 9.743, 11.859], [4.219, 4.968, 6.218], [10.173, 6.513, 10.074], [3.403, 1.824, 9.185], [6.164, 3.564, 11.453], [3.126, 4.073, 14.657], [7.697, 0.242, 5.742], [1.549, -0.013, 10.798], [8.454, 5.959, 6.098], [8.224, 0.412, 11.414], [5.204, 2.264, 11.596], [6.316, 5.081, 10.851], [3.634, 6.554, 8.08], [2.22, 6.694, 5.915], [0.19, 0.502, 11.432], [1.938, 1.7, 6.83], [7.77, 4.581, 5.508], [6.352, 8.117, 6.002], [4.83, 7.526, 5.858], [7.78, 5.27, 10.146], [6.754, 10.276, 11.267], [9.596, 2.727, 11.932], [3.028, 2.708, 6.129], [8.915, 8.832, 8.968], [9.069, 5.624, 9.2], [8.655, 2.882, 7.025], [9.318, 1.883, 9.457], [6.046, 6.25, 11.958], [3.201, 6.782, 15.555], [2.218, 1.369, 10.226], [9.426, 1.398, 11.023], [7.491, 9.409, 8.385], [9.236, 10.458, 5.299], [0.541, 7.594, 7.816], [2.424, 8.334, 12.696], [6.641, 9.567, 5.27], [3.904, 3.24, 8.477], [10.012, 4.357, 8.847], [6.626, 9.962, 9.66], [6.643, 8.289, 7.585], [3.934, 6.356, 9.612], [0.231, 3.654, 12.568], [4.536, 7.682, 10.334], [7.672, 0.173, 7.376], [1.382, 7.291, 11.99], [0.144, 10.117, 7.583], [0.609, 8.67, 5.415], [5.844, 3.1, 6.714], [0.024, 8.908, 8.664], [0.727, 7.261, 6.216], [7.322, 1.73, 5.19], [1.068, 6.135, 10.903], [5.894, 0.909, 12.095], [5.102, 5.237, 9.784], [1.306, 0.767, 5.658], [0.179, 10.134, 5.953], [5.242, 7.674, 11.82], [0.671, 2.4, 7.631], [0.864, 4.649, 11.494], [3.73, 6.478, 6.482], [7.495, 7.1, 5.456], [4.671, 1.724, 10.171], [7.357, 3.101, 6.096], [8.125, -0.247, 19.234], [2.617, 1.899, 20.498], [7.66, 6.773, 24.492], [1.306, 3.353, 20.798], [9.264, 7.93, 17.322], [8.807, 1.523, 24.92], [3.184, 10.161, 16.125], [9.134, 3.274, 23.107], [10.541, 8.56, 21.268], [10.57, 6.803, 19.388], [3.557, 5.019, 24.918], [1.16, 3.27, 22.915], [1.12, 8.522, 24.873], [1.396, -0.228, 20.693], [9.275, 1.52, 19.44], [8.809, 8.521, 24.921], [6.644, 3.248, 20.77], [6.408, 3.275, 22.908], [4.157, 8.682, 19.495], [4.192, 1.412, 19.347], [1.286, 6.773, 20.878], [7.66, 3.273, 24.494], [3.563, 8.526, 24.917], [6.367, 8.524, 24.862], [4.999, 8.525, 23.387], [8.016, 3.26, 19.236], [10.251, 8.524, 23.398], [3.562, 1.524, 24.916], [10.516, 3.302, 19.353], [3.879, 3.273, 23.1], [0.902, 6.736, 16.75], [5.223, 4.972, 21.194], [2.89, -0.197, 19.23], [3.883, 6.774, 23.107], [7.836, 1.53, 21.02], [4.999, 1.525, 23.387], [7.662, -0.228, 24.494], [1.118, 1.525, 24.875], [10.25, 1.524, 23.399], [2.412, 3.272, 24.497], [6.77, -0.216, 20.789], [4.353, 5.567, 17.235], [9.132, 6.776, 23.102], [6.362, 5.024, 24.864], [2.412, 6.773, 24.498], [6.409, 6.772, 22.906], [1.161, 6.776, 22.914], [7.735, 4.978, 21.106], [3.882, -0.224, 23.1], [2.553, 8.311, 20.652], [5.421, -0.23, 19.198], [2.417, -0.227, 24.499], [9.428, 5.35, 17.612], [6.614, 6.751, 20.81], [3.21, 1.593, 14.68], [10.603, 1.488, 21.193], [5.268, 1.478, 21.164], [1.115, 5.028, 24.866], [5.063, 6.801, 19.41], [8.805, 5.026, 24.917], [4.996, 5.023, 23.389], [4.128, 4.977, 19.316], [6.366, 1.526, 24.861], [5.269, 8.602, 21.236], [10.49, 5.037, 21.295], [9.159, 4.977, 19.607], [7.802, 8.514, 21.053], [9.135, -0.227, 23.108], [1.161, -0.228, 22.918], [6.41, -0.228, 22.908], [9.199, 8.488, 19.518], [10.246, 5.026, 23.393], [10.603, 10.17, 19.295], [3.004, 1.147, 16.233], [2.25, 4.986, 16.433], [9.707, 1.382, 17.385], [10.249, 1.283, 14.861], [4.376, 6.997, 16.606], [3.974, 2.728, 12.637], [1.796, 8.62, 14.142], [3.97, 1.793, 17.18], [10.567, 0.912, 16.238], [10.029, 4.654, 13.609], [8.425, 3.796, 15.397], [1.581, 1.614, 16.617], [2.953, 2.864, 13.792], [3.492, 7.944, 17.594], [3.962, 7.789, 12.816], [5.149, 3.266, 19.242], [9.803, 6.61, 16.877], [0.488, 4.228, 15.782], [7.991, 6.735, 19.359], [2.517, 5.122, 20.585], [0.48, 9.91, 16.424], [9.615, 4.573, 15.13], [1.545, 2.79, 13.164], [2.506, 4.245, 18.17], [5.631, 7.586, 16.178], [1.896, 8.563, 16.066]]}, "run_times": ["melt and quench of 2 cells with the learned potential PET-MAD, 64 runs (171 atoms): 2,041 to 5,690 s each on 4 vCPUs (AMD EPYC, Intel Xeon).", "r²SCAN relaxation, 128 runs (171 atoms): 149 to 889 s each on 16 vCPUs (AMD EPYC, Intel Xeon).", "HSE06 single point, 4 runs (171 atoms): 454 to 640 s each on 16 vCPUs (AMD EPYC, Intel Xeon)."]}